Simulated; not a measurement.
{"formula": "Rb2K2P3", "space_group": "Cmcm", "property": "magnetic ground state among collinear orders", "method": {"name": "r²SCAN+rVV10", "program": "dft", "known_error": "On insulators without a U in our tests, it told rightly whether a magnet has a net moment or is an antiferromagnet in 124 of 135, missed measured ordered moments by 0.4 μB on average, and gave an order to 9 of 22 that really have none. Its competing phases and elements may have used any of our builds. Put on one zero, their energies agreed within 0.13 meV per atom in nine of ten, but about one magnetic run in fifty ended in another state."}, "notes": ["The moments are spins alone, and a site's is that within a sphere whose radius is about 0.4 of its atom's shortest bond.", "A label such as P1 counts that element's sites, in the structure's order."], "caution": "Some of these results are doubtful; see the notes after them.", "structure": {"cell": {"a": 5.017, "b": 11.744, "c": 14.953}, "sites": [["Rb", "8f", 0, 0.3033, 0.1108], ["K", "4a", 0, 0, 0], ["K", "4c", 0, 0.0138, 0.25], ["P", "4c", 0, 0.7016, 0.25], ["P", "8f", 0, 0.3945, 0.6253]], "relaxed_in": "r²SCAN+rVV10", "starting_structure": "a calculated one, made by putting other elements into a structure from the Materials Project or the Crystallography Open Database and relaxing it with the learned potential PET-OMat"}, "values": {"magnetic_order": "antiferromagnetic", "kind_of_order_is_decided_in_this_method": true, "net_moment_μB_per_formula_unit": 0.0, "site_moments_μB": {"P1": [0.12, -0.12], "P2": [0.05, -0.05]}, "list_of_orders": [{"order": "the ground state's order", "energy_meV_per_magnetic_atom": -37}, {"order": "no moments", "energy_meV_per_magnetic_atom": 0}]}, "ground_state": {"method": "r²SCAN+rVV10", "program": "dft", "energy_above_hull_meV_per_atom": 7}, "notes_on_the_results": {"notes": ["By their coarse meshes of k-points, the list's energies can be several meV off.", "Spins are opposed in all of the P1–P1 pairs at 5.02 Å and in half at 6.39 Å. The spins form (110) layers 1.9 to 2.8 Å apart, two up and two down.", "This is the lowest state found from seven collinear starts. The list's distances and energies, per magnetic atom, are from rougher runs with fewer k-points, on the structure relaxed from parallel spins. With the two compared states relaxed and with the full k-points, this state lies 38 meV per magnetic atom below the state without moments. In the list, the state at 0 is a metal. The atoms that count as magnetic here are 1/3 of the P.", "In r²SCAN+rVV10, a gap as narrow as this crystal's is often half the real one, or less."]}}